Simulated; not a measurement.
{"step": "AlH(N(CH3)2)2* → AlH(N(CH3)2)* + N(CH3)2*", "face": "γ-TiAl(110)", "about": "Part of a network of reactions for the thermal atomic layer deposition of TiAl on itself. The slab was cut from the crystal at rev-vdW-DF2's lattice (a = 2.808, c = 4.064 Å), and is 8.4 Å thick, with its lowest 57% of atoms held and Al outermost. Its indices are those of the usual four-atom cell, whose a is √2 times that one. In rev-vdW-DF2 it had the lowest surface energy, by only 1 to 3%, of 8 endings of 5 low-index faces that aren't polar, each in its smallest cell, at chemical potentials midway between those of the film's equilibria with its two neighbouring solids. In rev-vdW-DF2's tests of this slab with Cl, CO and an adatom, a finer k-mesh than the energies' moved an energy of adsorption by up to 0.02 eV (1.3%), a wider cell (where the site was the same) by 0.02 eV (1.4%), and more held layers by 0.09 eV (6.0%), where the percentages are of those energies' mean size. The film is taken to be this form of the crystal, though it may grow in another, or be amorphous. The clean slab has no moment in rev-vdW-DF2, but r²SCAN+rVV10 has a magnetic state that is 5 meV an atom lower, which isn't used.", "method": "Plane-wave PAW DFT in our DFT code. rev-vdW-DF2 made the structures and vibrations, from starts that learned potentials proposed, and r²SCAN+rVV10, optB88-vdW and RPBE are single points on those structures. optB88-vdW is close kin to rev-vdW-DF2, so their agreement shows little, and RPBE has no dispersion, so it binds large fragments too weakly. A star marks what is adsorbed. Each fragment is alone in its cell on a clean face, where a film that grows is crowded and rough. Energies are electronic, with no zero-point energy unless they say so. The slab is Al48Ti36, with its lowest 48 atoms held, in a cell of 1.37 nm² by 25 Å, with a dipole correction. Its k-mesh is 2×2 shifted for structures and 3×3 for energies, which are extrapolated from a Gaussian smearing of 0.2 eV. Each energy had a search for lower electronic states. rev-vdW-DF2's also tested for a magnet, and the other methods have spin only where it found one. Wavenumbers are with the slab held still, so by the reduced mass the stretch of a bond to one of its atoms is too low, by up to about half where that atom is much the lighter. Reactants and products are each at their lowest found, and apart, from runs that aren't among those timed here. Free molecules and solids were relaxed in rev-vdW-DF2 too, in cells and meshes of their own, and each method has one cutoff for them and the slab. Atoms count as bonded within 1.22 times the sum of their covalent radii plus 0.1 Å, and hollows of different stacking aren't told apart.", "search": "The learned potential PET-MAD began 18 scans and 40 guesses with the bonds half made, and refined the lowest, which it also tried at 24 other places. Another learned potential climbed from 32 copies of the lowest tops. DFT tried 3 of the lowest paths, and a lower one may exist. Moves between sites and conformers are taken to be faster than the step. One calculator jumped between all these structures, which is the likely cause of any warning on its trajectory's energy.", "known_errors": ["Against 15 barriers of small molecules on Ru, Rh, Ir and NiAl, derived from measurements (three are those of functionals that match molecular beams, one of them RPBE), the mean absolute error was 0.41 eV (46% of the mean size) in rev-vdW-DF2, 0.50 (55%) in r²SCAN+rVV10, 0.35 (39%) in optB88-vdW and 0.16 (18%) in RPBE. On average rev-vdW-DF2 put the 7 from the gas 0.56 eV (77%) too low, the 5 splittings on the surface 0.29 eV (31%) too low and the 3 recombinations 0.28 eV (22%) too high. In rev-vdW-DF2, 29 differences between them of over 0.2 eV (0.87 on average) were 58% off, and 86% had the right sign. So rev-vdW-DF2 missed our pass mark (0.2 eV and 25%, with differences under 50% off and 85% right in sign). RPBE met it. Trends between faces are barely tested. No measured case had a halogen, a precursor or a large ligand, or was on Mo or a silicide.", "In all 26 whole reactions that were checked against tabulated enthalpies (of metal halides, carbonyls and RuO₄), all four methods put the way from the gaseous precursor to the film too far uphill, by a mean 1.6 to 1.9 eV a molecule (47% to 57% of the mean size). Their spread doesn't show this error, and how it's shared among the steps is unknown.", "A random 162 steps were searched again on PET-MAD alone, about three times as hard and from another seed. In rev-vdW-DF2 its top was over 0.1 eV lower (about 14% of a typical barrier) in 24, and that much higher in 11. Only 10 of the lower ones were converged saddles that lead to the products, and those were at most 0.5 eV lower.", "As a test of the program alone, VASP made r²SCAN+rVV10 single points on the same structures for 1099 steps of smaller fragments without spin. Its barriers differed from our DFT code's by a mean 0.004 eV (0.6% of their mean size), and by at most 0.03."], "outcome": "The top is a saddle that was converged on DFT's forces, with a negative curvature along its mode. DFT relaxations from its two sides gave the structures before and after it. Those could stop at 0.05 eV/Å, so either may be a shelf and no true minimum.", "top_above_the_reactants_eV": {"rev-vdW-DF2": 1.01, "r²SCAN+rVV10": 1.15, "optB88-vdW": 1.02, "RPBE": 0.93, "range": "0.22 eV, 21% of their mean size (0.14 eV without RPBE)"}, "top_above_the_free_molecule_eV": {"rev-vdW-DF2": -1.85, "r²SCAN+rVV10": -2.01, "optB88-vdW": -1.84, "RPBE": -0.7, "range": "1.31 eV, 82% of their mean size (0.17 eV without RPBE)", "signs": "agree"}, "reaction_energy_eV": {"rev-vdW-DF2": 0.33, "r²SCAN+rVV10": 0.43, "optB88-vdW": 0.35, "RPBE": 0.35, "range": "0.10 eV, 27% of their mean size (0.10 eV without RPBE)", "signs": "agree"}, "rates": {"about": "By transition-state theory, at kT/h over the highest in free energy of the top and the two sides, with no tunnelling, diffusion or count of equivalent paths. Where two fragments meet, a constant is per site, and is to be multiplied by both coverages. The adsorbate's atoms vibrate harmonically on a rigid slab, with imaginary modes and those under 50 cm⁻¹ raised to that, which understates the entropy of what is loosely bound.", "°C": [200, 300, 400], "forward": {"rev-vdW-DF2_zero_point_change_to_the_top_eV": -0.09, "rev-vdW-DF2_prefactor_over_the_top_at_300_°C_per_s": "4.5e+13", "log10_rate_constant_per_s": {"rev-vdW-DF2": [3.8, 5.6, 6.8], "r²SCAN+rVV10": [2.3, 4.4, 5.8], "optB88-vdW": [3.7, 5.5, 6.8], "RPBE": [4.6, 6.3, 7.4], "range": [2.3, 1.9, 1.6], "range_without_RPBE": [1.5, 1.2, 1.0]}}, "backward": {"rev-vdW-DF2_zero_point_change_to_the_top_eV": -0.04, "rev-vdW-DF2_prefactor_over_the_top_at_300_°C_per_s": "9.8e+12", "log10_rate_constant_per_s": {"rev-vdW-DF2": [6.2, 7.4, 8.2], "r²SCAN+rVV10": [5.8, 7.1, 8.0], "optB88-vdW": [6.3, 7.4, 8.3], "RPBE": [7.3, 8.3, 9.0], "range": [1.5, 1.2, 1.0], "range_without_RPBE": [0.5, 0.3, 0.3]}}, "from_the_gas": {"about": "Of an ideal gas that is trapped at every collision, and then either leaves or takes this step, on 15 sites a nm².", "collisions_per_site_and_s_at_10_Pa": [7500.0, 6800.0, 6300.0], "log10_chance_per_collision": {"rev-vdW-DF2": [0.0, 0.0, 0.0], "r²SCAN+rVV10": [0.0, 0.0, 0.0], "optB88-vdW": [0.0, 0.0, 0.0], "RPBE": [0.0, -0.2, -0.7], "range": [0.0, 0.2, 0.7], "range_without_RPBE": [0.0, 0.0, 0.0]}}}, "in_rev-vdW-DF2": {"apart": {"AlH(N(CH3)2)2*": "Al to 4 Al and 1 Ti; N to 1 Al (×2); H to 1 Al", "AlH(N(CH3)2)*": "Al to 4 Al and 1 Ti; N to 1 Al", "N(CH3)2*": "N to 2 Al"}, "along_the_path": {"before": {"eV_against_the_top_on_the_structures_mesh": -1.0, "parting_Al1–N6_Å": 1.97, "bonded": "Al to 4 Al and 1 Ti; N to 1 Al (×2); H to 1 Al"}, "top": {"eV_against_the_top_on_the_structures_mesh": 0.0, "parting_Al1–N6_Å": 3.3, "bonded": "Al to 4 Al and 1 Ti; N to 1 Al (×2); H to 1 Al"}, "after": {"eV_against_the_top_on_the_structures_mesh": -0.48, "parting_Al1–N6_Å": 3.95, "bonded": "Al to 4 Al and 2 Ti; N to 2 Al; N to 1 Al; H to 1 Al"}}, "at_the_top": {"bonds_to_the_slab_Å": {"Al1–Al(s)": [2.55, 2.63, 2.96, 3.13], "Al1–Ti(s)": [2.56], "N6–Al(s)": [1.88], "N15–Al(s)": [2.11], "H20–Al(s)": [1.91]}, "own_bonds_Å": {"C2–N6": 1.45, "N6–C7": 1.45, "Al1–N15": 1.94, "C11–N15": 1.48, "N15–C16": 1.48, "Al1–H20": 1.74}, "bader_charge_e": -1.76, "bader_charges_e": {"Al1": 0.76, "C2": 0.33, "N6": -1.36, "C7": 0.34, "C11": 0.31, "N15": -1.51, "C16": 0.29}, "work_function_eV": {"clean": 4.29, "with_it": 3.72}, "d_band_centre_of_the_bonded_atoms_when_clean_eV": 1.13, "largest_move_of_a_slab_atom_Å": 0.29, "wavenumbers_cm-1": "85i 70 74 82 99 109 117 176 202 211 222 226 243 254 263 279 286 336 404 484 527 553 803 889 937 1022 1040 1064 1076 1098 1106 1133 1142 1206 1221 1325 1381 1384 1402 1409 1411 1416 1421 1433 1435 1437 1451 1454 2807 2844 2864 2881 2893 2896 2950 2955 2967 2970 2977 2985", "structure_Å": "Al1 0.00 0.00 1.19; C2 0.81 -2.94 2.76; H3 0.55 -2.20 3.55; H4 1.00 -3.90 3.29; H5 -0.06 -3.09 2.10; N6 1.97 -2.52 2.00; C7 3.14 -2.37 2.86; H8 3.38 -3.32 3.37; H9 4.01 -2.06 2.27; H10 2.97 -1.60 3.64; C11 -2.32 -0.25 3.03; H12 -2.51 -1.20 2.51; H13 -1.79 -0.46 3.97; H14 -3.30 0.20 3.26; N15 -1.53 0.66 2.17; C16 -1.28 1.92 2.91; H17 -0.65 2.59 2.31; H18 -0.78 1.72 3.87; H19 -2.24 2.44 3.12; H20 1.44 0.66 1.90; Ti(s) -0.04 -0.56 -1.31; Al(s) 2.00 -1.95 0.21; Al(s) -2.09 -1.95 -0.06; Al(s) 2.14 0.91 0.15; Al(s) -2.28 0.89 0.22"}}, "notes": ["No barrier was sought between the gas and its adsorbed state."], "run_times": ["a search for a fragment's poses with the learned potential PET-MAD (104 atoms): 986 s on 16 vCPUs (Intel Xeon).", "a search for a step's saddles with the learned potential PET-MAD (104 atoms): 1,476 s on 16 vCPUs (AMD EPYC).", "rev-vdW-DF2 search for a saddle and its ends in our DFT code, with the learned potential PET-MAD choosing the steps, 2 runs (104 atoms): 308 to 437 s each on 16 vCPUs (AMD EPYC).", "rev-vdW-DF2 relaxation of a slab in our DFT code (84 atoms): 24 s on 16 vCPUs (AMD EPYC).", "rev-vdW-DF2 single point on a slab in our DFT code, with a search for lower electronic states, 3 runs (84 to 104 atoms): 22 to 429 s each on 16 vCPUs (AMD EPYC).", "r²SCAN+rVV10 single point on a slab in our DFT code, with a search for lower electronic states, 2 runs (84 to 104 atoms): 85 to 184 s each on 16 vCPUs (AMD EPYC).", "optB88-vdW single point on a slab in our DFT code, with a search for lower electronic states, 2 runs (84 to 104 atoms): 35 to 76 s each on 16 vCPUs (AMD EPYC, Intel Xeon).", "RPBE single point on a slab in our DFT code, with a search for lower electronic states, 2 runs (84 to 104 atoms): 26 to 114 s each on 16 vCPUs (AMD EPYC, Intel Xeon).", "searches for saddles and their ends with a learned potential, and not DFT (104 atoms): 48 s on one shared H100.", "rev-vdW-DF2 force constants of an adsorbate by finite differences in our DFT code, 4 runs (104 atoms): 438 to 627 s each on 16 vCPUs (AMD EPYC, Intel Xeon)."]}